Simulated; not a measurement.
{"formula": "Cu(NO3)2", "space_group": "P-1", "property": "effective masses", "method": {"name": "r²SCAN+rVV10 without spin–orbit coupling or phonons, as the bare bands' conductivity masses, averaged over each edge's carriers at 300 K", "program": "The DFT code and BoltzTraP2 26.3.1"}, "notes": ["A carrier's mass is the harmonic mean over directions.", "The distance to the next band is the least at one k-point, among the states within 0.1 eV of the edge.", "A density-of-states mass is that of one band with both spins which would hold as many carriers.", "The moments are held in their order, which a real crystal may have lost at 300 K. Another order, even of nearly the same energy, can halve or double a heavy mass.", "Values are capped at 50 mₑ. A heavier mass is only rough, and the interpolation's noise can make it far too light.", "Coordinates of k are in the reciprocal axes of the conventional cell.", "The remaining notes are on the crystal's structure and ground state.", "Without a U, the gap in r²SCAN+rVV10 of a compound with moments on an open d shell can be several times too narrow.", "r²SCAN+rVV10 can choose the wrong magnetic order, or give one to a crystal that really has none."], "caution": "Some of these results are doubtful; see the notes after them.", "structure": {"cell": {"a": 4.523, "b": 4.753, "c": 4.955, "alpha": 93.61, "beta": 90.5, "gamma": 117.87}, "sites": [["Cu", "1a", 0, 0, 0], ["N", "2i", 0.3404, 0.6728, 0.7631], ["O", "2i", 0.0661, 0.6841, 0.7661], ["O", "2i", 0.3398, 0.4144, 0.7466], ["O", "2i", 0.3901, 0.066, 0.2283]], "relaxed_in": "r²SCAN+rVV10", "starting_structure": "a calculated one from the Alexandria database"}, "values": {"electron_mass_mₑ": 9.0, "electron_masses_by_direction_mₑ": {"at 4° from a": 3.5, "at 3° from the normal to the ac plane": 30, "at 5° from the normal to the ab plane": "over 50"}, "electron_mass_within_layers_mₑ": 6.4, "electron_density_of_states_mass_mₑ": 11, "effective_density_of_conduction_states_at_300_K_per_cm3": 8.7e+20, "conduction_bottom_at": "near k = (−0.27, 0.45, 0.22)", "distance_to_the_next_conduction_band_of_its_spin_eV": 1.59, "distance_to_the_conduction_bottom_of_the_other_spin_eV": 1.54, "hole_mass_mₑ": 4.7, "hole_masses_by_direction_mₑ": {"at 13° from b": 2.2, "at 22° from a": 7.2, "at 17° from the normal to the ab plane": 18}, "hole_mass_within_layers_mₑ": 3.5, "hole_density_of_states_mass_mₑ": 3.6, "effective_density_of_valence_states_at_300_K_per_cm3": 1.7e+20, "valence_top_at": "zone-boundary point k = (0, 0.5, 0)", "distance_to_the_next_valence_band_of_its_spin_eV": 0.98, "distance_to_the_valence_top_of_the_other_spin_eV": 0.34}, "ground_state": {"method": "r²SCAN+rVV10", "program": "dft", "energy_above_hull_meV_per_atom": 7, "magnetic_order": "ferromagnetic", "kind_of_order_is_decided_in_this_method": false}, "notes_on_the_results": {"notes": ["Electrons, whose edge lies at a point near k = (−0.27, 0.45, 0.22): 3.54 mₑ at 4° from a, 30.1 at 3° from the normal to the ac plane and 56 at 5° from the normal to the ab plane, with a harmonic mean of 8.99. Within the layers the mass runs from 3.56 mₑ along a to 30.1 at 4° from the normal to the ac plane, with a harmonic mean of 6.36. Their density-of-states mass, that of one band with both spins which would hold as many carriers as all their valleys do, is 10.6 mₑ. At the edge's own wavevector, the next band of its spin lies 2.22 eV higher. Among the states within 0.1 eV of the edge, that vertical distance falls to about 1.59 eV. The other spin's edge lies about 1.54 eV higher.", "HSE06 puts the conduction bottom near k = (−0.5, 0.2, 0.5), so the electrons' masses may differ from these.", "The gap of these bands, 0.94 eV, is well under HSE06's, 3.35, but HSE06 can overstate the gaps of such compounds, so either may be the nearer.", "The remaining notes are on the crystal's structure and ground state.", "The crystal lies 7 meV per atom above another structure of this formula, one from the Materials Project in space group Pmn2_1.", "The magnetic order is undecided, since the lowest states are too close to rank with confidence."], "on_the_method": {"known_error": "We have no test on magnets or on bands as narrow as its electrons' and holes', whose masses depend strongly on the functional, and whose real carriers often hop as small polarons."}}, "run_times": {"this_property": ["r²SCAN+rVV10 single point with band energies, 5 runs (9 atoms, 432 k-points, spin-polarised): from 12 s (bands at 1 k-point) to 19 s (bands at 316 k-points) on 16 vCPUs (AMD EPYC), summing to 77 s.", "BoltzTraP2, band interpolation and Boltzmann transport (9 atoms, 3 bands, 577 irreducible k-points): 5 s on 4 vCPUs (AMD EPYC).", "Together these used 21 vCPU-minutes."]}}